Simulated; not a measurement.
{"formula": "TiTaCrRh", "space_group": "P4mm", "property": "Bader charges", "method": {"name": "r²SCAN, with Bader's analysis of the density", "program": "our DFT code", "known_error": "In our tests on over 100 crystals, our DFT code's and VASP's mean charges of an element differed by 0.01 e in the median, and by about 0.3 e at most, in perchlorates, where our DFT code's match a calculation with all the electrons."}, "notes": ["A Bader charge is not an oxidation state: in a salt it's usually smaller, and in an alloy it also counts how the atoms share the space.", "Our own script averages the atoms' charges, and gives any maximum of the density on a bond between two like atoms of a non-metal or metalloid to those atoms.", "Electrons between the atoms, as in an electride, count as an atom's unless the density has a maximum there.", "The values leave out spin–orbit coupling.", "The remaining notes are on the crystal's structure and ground state.", "r²SCAN puts the magnetic metals Cr, Fe and Co too low in energy beside many of their compounds, so one that has been made can seem unstable, most of all where that element is among its competing phases."], "values": {"mean_charges_e": {"Ti": 1.24, "Ta": 0.66, "Cr": -0.51, "Rh": -1.39}, "mean_basin_volumes_Å3": {"Ti": 10.1, "Ta": 15.0, "Cr": 14.1, "Rh": 19.4}}, "structure": {"cell": {"a": 3.076, "c": 6.199}, "sites": [["Ti", "1a", 0, 0, 0], ["Ta", "1a", 0, 0, 0.4717], ["Cr", "1b", 0.5, 0.5, 0.2365], ["Rh", "1b", 0.5, 0.5, 0.7421]], "relaxed_in": "r²SCAN", "starting_structure": "a calculated one from the Alexandria database"}, "ground_state": {"method": "r²SCAN", "program": "our DFT code", "energy_above_hull_meV_per_atom": 53, "magnetic_order": "none"}, "run_times": {"this_property": ["Our DFT code, r²SCAN single point with Bader charges (4 atoms, 3,584 k-points): 19 s on 4 vCPUs (AMD EPYC)."]}}